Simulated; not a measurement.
{"formula": "C16H10ClNO2", "space_group": "P-1", "property": "spin–orbit splittings at the band edges", "method": {"name": "r²SCAN with spin–orbit coupling", "program": "dft", "known_error": "In our tests on 11 semiconductors with no atom heavier than tellurium, r²SCAN's split-off energies were typically 5% under the measured ones (in Carrier and Wei, arXiv:cond-mat/0403409), while its gaps are usually too narrow, and its spin splittings have had only one test against measurement (Sakano et al., arXiv:1205.3005)."}, "notes": ["The bands, and so the gap, were made self-consistent with spin–orbit coupling, with no atom moved.", "The crystal has an inversion, which with time reversal keeps every level twofold, so no band's spins are split.", "Coordinates of k are in the reciprocal axes of the conventional cell.", "The remaining notes are on the crystal's structure and ground state.", "In a crystal of molecules, the gap in r²SCAN+rVV10 was typically 35 to 45% narrower than by G₀W₀ in our tests."], "values": {"r²SCAN_gap_without_the_coupling_eV": 2.68, "r²SCAN_gap_with_the_coupling_eV": 2.68, "valence_top_at": "zone-boundary point k = (0.5, 0, 0)", "conduction_bottom_at": "zone-boundary point k = (0.5, 0, −0.5)", "valence_spin_splitting_meV": 0, "valence_spin_splitting_coefficient_α_eV_Å": 0, "conduction_spin_splitting_meV": 0, "conduction_spin_splitting_coefficient_α_eV_Å": 0}, "structure": {"cell": {"a": 7.298, "b": 7.86, "c": 12.269, "alpha": 77.51, "beta": 86.72, "gamma": 63.73}, "sites": [["C", "2i", 0.0121, 0.2934, 0.3238], ["C", "2i", 0.0403, 0.6938, 0.5655], ["C", "2i", 0.0845, 0.1686, 0.5238], ["C", "2i", 0.1076, 0.5643, 0.7752], ["C", "2i", 0.1297, 0.7375, 0.0619], ["C", "2i", 0.1448, 0.8035, 0.1557], ["C", "2i", 0.1933, 0.1361, 0.3059], ["C", "2i", 0.2353, 0.4763, 0.9549], ["C", "2i", 0.2522, 0.5441, 0.0548], ["C", "2i", 0.2639, 0.0157, 0.5036], ["C", "2i", 0.2832, 0.6773, 0.2431], ["C", "2i", 0.314, 0.227, 0.8495], ["C", "2i", 0.319, -0.0007, 0.3945], ["C", "2i", 0.3298, 0.2842, 0.9493], ["C", "2i", 0.3911, 0.4182, 0.1436], ["C", "2i", 0.405, 0.485, 0.2369], ["H", "2i", 0.0214, 0.8336, -0.0062], ["H", "2i", 0.0406, 0.1824, 0.6085], ["H", "2i", 0.0469, 0.9526, 0.1614], ["H", "2i", 0.2363, 0.1259, 0.2208], ["H", "2i", 0.2963, 0.7279, 0.3162], ["H", "2i", 0.3617, 0.9103, 0.5736], ["H", "2i", 0.42, 0.17, 0.0185], ["H", "2i", 0.4615, 0.8832, 0.3778], ["H", "2i", 0.4904, 0.2689, 0.1399], ["H", "2i", 0.5129, 0.3872, 0.3053], ["O", "2i", 0.1951, 0.3802, 0.762], ["O", "2i", 0.3877, 0.0658, 0.8295], ["N", "2i", 0.1199, 0.6179, 0.8656], ["Cl", "2i", 0.2704, 0.5165, 0.5333]], "relaxed_in": "r²SCAN+rVV10", "starting_structure": "a measured one from the Crystallography Open Database"}, "ground_state": {"method": "r²SCAN+rVV10", "program": "dft", "energy_above_hull_meV_per_atom": 278, "magnetic_order": "none"}, "notes_on_the_results": {"notes": ["Without the coupling, neither edge is a threefold level that lies clear of the other bands, so no split-off energy is given."]}, "run_times": {"this_property": ["r²SCAN single point, 2 runs (60 atoms): 9 s (18 k-points) and 12 s (75 k-points) on 16 vCPUs (AMD EPYC).", "r²SCAN single point with band energies, 2 runs (60 atoms, 18 k-points): 14 s (bands at 45 k-points) and 64 s (bands at 96 k-points) on 16 vCPUs.", "r²SCAN+SOC single point with band energies (60 atoms, 18 k-points, with a search for the band edges over many further k-points): 17 s on 16 vCPUs (AMD EPYC).", "Together these used 31 vCPU-minutes."]}}